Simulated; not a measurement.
{"formula": "PdCuGa2", "space_group": "P4/mmm", "property": "plasma frequency and Fermi velocity", "method": {"name": "r²SCAN", "program": "The DFT code and BoltzTraP2 26.3.1", "known_error": "In our tests on 28 metals, its plasma frequencies missed the measured ones by 13% in the median and were mostly too high, most of all in the magnets Fe and FeSn, at 1.7 and 2.6 times the measured."}, "notes": ["BoltzTraP2 interpolated the bands from 324 irreducible k-points. The sums over the Fermi surface are at 300 K, without spin–orbit coupling. The plasma frequency is Drude's, unscreened. All electrons are taken to have one mean free path λ, which isn't calculated. Correlations that make electrons heavier are left out."], "structure": {"cell": {"a": 3.115, "c": 5.749}, "sites": [["Pd", "1a", 0, 0, 0], ["Cu", "1b", 0, 0, 0.5], ["Ga", "2h", 0.5, 0.5, 0.2585]], "relaxed_in": "r²SCAN", "starting_structure": "a calculated one from the Alexandria database"}, "values": {"plasma_frequency_eV": 7.21, "rms_fermi_velocity_1e5_m_per_s": 10.3, "resistivity_times_mean_free_path_1e-16_ohm_m2": 10.0, "lowest_plasma_frequency_eV": 7.17, "highest_plasma_frequency_eV": 7.3, "resistivity_times_mean_free_path_along_best_axis_1e-16_ohm_m2": 9.26, "resistivity_times_mean_free_path_along_worst_axis_1e-16_ohm_m2": 10.5}, "ground_state": {"method": "r²SCAN", "program": "dft", "energy_above_hull_meV_per_atom": 98, "magnetic_order": "none"}, "notes_on_the_results": {"notes": ["The plasma frequency is 7.17 eV in the ab plane and 7.30 along c, with a root mean square of 7.21. On their own k-mesh, these sums have 0.26 states per eV and atom at the Fermi level.", "The resistivity times λ is 10.5 × 10⁻¹⁶ Ω m² in the ab plane and 9.26 along c, with a harmonic mean of 10.0."]}, "run_times": {"this_property": ["r²SCAN single point with band energies, 3 runs (4 atoms, 810 k-points): from 11 s (bands at 135 k-points) to 22 s (bands at 320 k-points) on 4 vCPUs (Intel Xeon), summing to 46 s.", "BoltzTraP2, band interpolation and Boltzmann transport, 2 runs (4 atoms, 3 bands): 8 s (135 irreducible k-points) and 10 s (324 irreducible k-points) on 4 vCPUs (AMD EPYC).", "Together these used 4.3 vCPU-minutes."]}}